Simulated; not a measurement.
{"formula": "TiPtSn", "space_group": "F-43m", "property": "phonon spectrum", "method": {"name": "harmonic phonons by finite displacements in r²SCAN", "program": "The DFT code for the forces and phonopy 4.13 for the interpolation, with our own scripts for the force constants and sums", "known_error": "In our tests of r²SCAN on insulators without moments, the highest optical frequency at Γ, without any longitudinal shift, was typically 1.3% from the measured one (91 crystals) and the entropy at 298 K 1.2% (62), with nine in ten within about 6 and 4%, but one soft polar mode was 30% too low."}, "notes": ["The force constants are from frozen waves at 8 distinct wavevectors, on a superlattice that is at least 17 Å across.", "The LO–TO splitting is from Born charges and ε∞ found by perturbation theory with r²SCAN.", "The optical frequencies at Γ are without the shift of the longitudinal modes.", "The sums over the modes are given whether or not the crystal survives to each temperature, and leave out anharmonicity and thermal expansion.", "An instability between the calculated wavevectors could be missed, as could a weak one to a uniform strain.", "The Debye temperature is that of a Debye spectrum with the same mean frequency, and can lie far from the usual one, which rests on the sound waves.", "The dispersion's lines are in the reciprocal axes of the conventional cell, and run from Γ up to the wave that doubles the primitive cell. A point with * is interpolated, which is least sure for the lowest branches, and can make a real mode imaginary. At ζ = 0 the longitudinal modes have their shift for that direction.", "The values leave out spin–orbit coupling.", "The remaining notes are on the crystal's structure and ground state.", "In an intermetallic compound, boride, carbide or silicide of a transition metal, the gap in r²SCAN can be too wide as well as too narrow.", "With spin–orbit coupling a gap in r²SCAN is usually too narrow, so it needn't be nearer the real one than the gap without."], "structure": {"cell": {"a": 6.188}, "sites": [["Ti", "4a", 0, 0, 0], ["Pt", "4c", 0.25, 0.25, 0.25], ["Sn", "4b", 0.5, 0.5, 0.5]], "relaxed_in": "r²SCAN", "starting_structure": "a measured one from the Crystallography Open Database"}, "values": {"has_imaginary_modes": false, "highest_frequency_cm-1": 270, "optical_frequencies_at_gamma_cm-1": [182, 182, 182, 217, 217, 217], "highest_longitudinal_frequency_at_gamma_cm-1": 239, "frequencies_at_zone_boundary_cm-1": {"L": [80, 80, 132, 175, 180, 180, 223, 223, 270], "X": [88, 88, 132, 147, 168, 168, 254, 254, 264]}, "dispersion_cm-1": {"(ζ, 0, 0)": {"ζ = 0": [0, 0, 0, 182, 182, 189, 217, 217, 239], "ζ = 1/4*": [34, 34, 61, 180, 180, 184, 224, 224, 240], "ζ = 1/2": [63, 63, 109, 166, 176, 176, 238, 238, 245], "ζ = 3/4*": [81, 81, 134, 147, 170, 170, 249, 249, 257], "ζ = 1": [88, 88, 132, 147, 168, 168, 254, 254, 264]}, "(ζ, ζ, 0)": {"ζ = 0": [0, 0, 0, 182, 182, 189, 217, 217, 239], "ζ = 1/4*": [42, 48, 84, 177, 183, 184, 214, 230, 249], "ζ = 1/2": [76, 85, 121, 159, 179, 184, 220, 246, 263], "ζ = 3/4*": [88, 97, 132, 137, 171, 179, 242, 251, 268], "ζ = 1": [88, 88, 132, 147, 168, 168, 254, 254, 264]}, "(ζ, ζ, ζ)": {"ζ = 0": [0, 0, 0, 182, 182, 189, 217, 217, 239], "ζ = 1/8*": [28, 28, 56, 182, 182, 187, 218, 218, 245], "ζ = 1/4": [53, 53, 99, 181, 182, 182, 220, 220, 257], "ζ = 3/8*": [72, 72, 124, 177, 181, 181, 222, 222, 267], "ζ = 1/2": [80, 80, 132, 175, 180, 180, 223, 223, 270]}}, "density_of_states": {"bin_width_cm-1": 20, "percent_of_modes": [0, 1, 2, 7, 13, 2, 10, 6, 16, 11, 2, 12, 11, 8]}, "mean_frequency_cm-1": 169, "mean_frequency_by_element_cm-1": {"Ti": 230, "Pt": 124, "Sn": 154}, "debye_temperature_of_the_mean_frequency_K": 325, "widest_gap_cm-1": 25, "branch_groups": [{"branches": 6, "range_cm-1": [0, 189], "kinetic_energy_percent": {"Pt": 48, "Sn": 45}}, {"branches": 3, "range_cm-1": [214, 270], "kinetic_energy_percent": {"Ti": 86}}], "zero_point_energy_meV_per_atom": 31.5, "vibrational_free_energy_meV_per_atom": {"50 K": 31, "100 K": 27, "200 K": 9, "298 K": -20, "600 K": -153, "1000 K": -388}, "vibrational_entropy_J_per_K_mol_atoms": {"50 K": 3.1, "100 K": 10.8, "200 K": 24.0, "298 K": 33.1, "600 K": 49.9, "1000 K": 62.5}, "isochoric_heat_capacity_J_per_K_mol_atoms": {"50 K": 6.7, "100 K": 15.5, "200 K": 21.8, "298 K": 23.4, "600 K": 24.6, "1000 K": 24.8}, "isochoric_specific_heat_at_298_K_J_per_g_K": 0.194, "mean_on_site_force_constant_N_per_m": {"Ti": 154, "Pt": 203, "Sn": 184}, "rms_displacement_along_one_axis_at_298_K_Å": {"Ti": 0.067, "Pt": 0.066, "Sn": 0.069}, "rms_displacement_along_one_axis_at_0_K_Å": {"Ti": 0.041, "Pt": 0.029, "Sn": 0.033}}, "ground_state": {"method": "r²SCAN", "program": "dft", "energy_above_hull_meV_per_atom": 0, "magnetic_order": "none"}, "notes_on_the_results": {"notes": ["The zone's boundary is listed only where a wave doubles the cell. The softest mode there has 68% of its kinetic energy on Pt and 29% on Sn, and moves the atoms mostly across the wavevector. Pt moves furthest."]}, "run_times": {"this_property": ["r²SCAN single point, 8 runs: from 6 s (3 atoms, 8×8×8 k-mesh) to 31 s (6 atoms, 256 k-points) on 4 vCPUs (AMD EPYC), summing to 2.7 min.", "r²SCAN single point, 16 runs (12 atoms, 128 k-points): 13 to 20 s each on 16 vCPUs (AMD EPYC), summing to 4.7 min.", "r²SCAN DFPT permittivity and Born charges with their ground state (3 atoms, 6×6×6 k-mesh, further k-points of its own for the field's response): 33 s on 4 vCPUs (AMD EPYC 7R43).", "phonopy, phonon spectrum and thermal properties from given force constants (3 atoms): 2 s on 4 vCPUs (AMD EPYC).", "phonopy, phonon density of states from given force constants (3 atoms): 2 s on 4 vCPUs (AMD EPYC).", "phonopy, phonon dispersion from given force constants (3 atoms): 2 s on 4 vCPUs (AMD EPYC).", "Together these used 88 vCPU-minutes."]}}